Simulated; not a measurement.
{"formula": "SrBePaN3", "space_group": "P2_1/m", "property": "relaxed structure and formation energy", "method": {"name": "r²SCAN", "program": "dft", "known_error": "On compounds of Pa to Cm in our tests, with or without rVV10, it missed over 50 measured formation enthalpies by 0.07 to 0.08 eV per atom and 147 volumes by 2.2% on average. Its competing phases and elements may have used any of our builds. Put on one zero, their energies agreed within 0.13 meV per atom in nine of ten, but about one magnetic run in fifty ended in another state."}, "notes": ["A learned potential took the relaxation's first steps, and DFT finished it. No distortion of lower symmetry was looked for, except any that an order of spins or orbitals brings, so the crystal may be unstable against one.", "The values with spin–orbit coupling rest on a further run, with no atom moved. All the others leave it out. With Pa to Cm we haven't tested the coupling's effect on the formation energy against measurement, and it can differ much between functionals and between programs.", "The hull is built from a list of measured and predicted phases of these elements, in the same method. Most of those were relaxed by a learned potential and then loosely by DFT, which in a few left the potential's cell as it was.", "In our tests the cohesive energies of Th to Cm missed by up to 1 eV per atom.", "A label such as N1 counts that element's sites, in the structure's order.", "Our list of phases has no other structure of this formula, so none was compared.", "Few compounds of Pa have been made, so a missing competing phase is likelier than usual.", "Protactinium has no stable isotope, so this crystal is radioactive.", "The gap in r²SCAN is typically 20 to 30% too narrow, by our tests.", "With spin–orbit coupling a gap in r²SCAN is usually too narrow, so it needn't be nearer the real one than the gap without."], "values": {"formation_energy_eV_per_atom": -1.497, "energy_above_hull_meV_per_atom": 46, "cohesive_energy_eV_per_atom": 5.89, "band_gap_eV": 2.13, "gap_is_direct": false, "least_direct_gap_eV": 2.54, "density_g_per_cm3": 6.9, "volume_Å3_per_atom": 14.82, "magnetic_order": "none", "formation_energy_with_spin_orbit_eV_per_atom": -1.514, "band_gap_with_spin_orbit_eV": 1.96, "least_direct_gap_with_spin_orbit_eV": 2.4, "dimensions_of_bonding": 3, "is_polar": false, "nearest_neighbours_Å": {"Be–N": 1.66, "Pa–N": 2.26, "Sr–N": 2.68}, "neighbours": {"Sr": "7 N at 2.68 to 2.88 Å [1 more N at 3.35 Å]", "Be": "4 N (1 at 1.66, 1 at 1.69 and 2 at 1.97 Å, the nearest two 125° apart) [BeN₄, with angles of 101, 104, 123 and 125°]", "Pa": "6 N at 2.26 to 2.33 Å, 2 Be at 2.84 Å and 4 Pa (2 at 3.47 and 2 at 3.60 Å) [PaN₆ octahedron, angles 78 to 111°]", "N1": "3 Be (1 at 1.66 and 2 at 1.97 Å), 1 Pa at 2.26 Å and 2 Sr at 2.75 Å", "N2": "1 Be at 1.69 Å, 2 Pa at 2.29 Å and 3 Sr (1 at 2.68 and 2 at 2.88 Å)", "N3": "3 Pa (1 at 2.31 and 2 at 2.33 Å) and 2 Sr at 2.79 Å"}, "shortest_distances_of_other_pairs_Å": {"Be–Be": 2.32, "Sr–Be": 2.94, "Sr–Sr": 3.47, "Sr–Pa": 3.66}, "lowest_mixture_of_other_formulas": [{"formula": "SrPa2N4", "space_group": "Fd-3m", "share_of_atoms": 0.583, "formation_energy_eV_per_atom": -1.77, "structure_is_by_analogy": true}, {"formula": "SrBe2N2", "space_group": "I4/mcm", "share_of_atoms": 0.417, "formation_energy_eV_per_atom": -1.223, "structure_is_from": "the Materials Project"}], "energy_above_that_mixture_meV_per_atom": 46}, "structure": {"cell": {"a": 7.098, "b": 3.468, "c": 7.391, "beta": 102.24}, "sites": [["Sr", "2e", 0.226, 0.25, 0.1798], ["Be", "2e", 0.5986, 0.25, 0.0671], ["Pa", "2e", 0.1821, 0.25, 0.6645], ["N", "2e", 0.4808, 0.25, 0.847], ["N", "2e", 0.8415, 0.25, 0.1386], ["N", "2e", 0.853, 0.25, 0.5498]], "relaxed_in": "r²SCAN", "before_relaxation": {"source": "a calculated one from the Alexandria database", "space_group": "P2_1/m", "cell": {"a": 7.123, "b": 3.482, "c": 7.42, "beta": 102.31}, "sites": [["Sr", "2e", 0.2266, 0.25, 0.1801], ["Be", "2e", 0.5988, 0.25, 0.0677], ["Pa", "2e", 0.1816, 0.25, 0.6649], ["N", "2e", 0.4809, 0.25, 0.8468], ["N", "2e", 0.8423, 0.25, 0.1389], ["N", "2e", 0.8529, 0.25, 0.5482]]}}, "notes_on_the_results": {"notes": ["Through its 7 N, Sr shares faces with 2 Sr, edges with 2 Sr, 3 Be and 4 Pa, and corners with 3 Be and 6 Pa. Through its 4 N, Be shares edges with 3 Sr, 2 Be and 2 Pa, and corners with 3 Sr, 2 Be (Be–N–Be 123°) and 1 Pa. Through its 6 N, Pa shares edges with 4 Sr, 2 Be and 4 Pa, and corners with 6 Sr and 1 Be.", "The formation energy is relative to fcc Sr (ferromagnetic in r²SCAN, unlike the real metal; the moments lower that metal by about 8 meV per Sr atom), hcp Be, tetragonal Pa and N₂ molecules.", "No moments survive from a start with parallel spins.", "The band gap is indirect, from a point near k = (0.5, 0.44, 0) to the zone-boundary point k = (0.5, 0, −0.5). The least direct gap lies at a point near k = (0.17, 0.01, −0.31). Here k is in the reciprocal axes of the conventional cell."]}, "run_times": {"relaxation_and_ground_state": ["The learned potential PET-MAD, first guess at the structure, which DFT may not use (12 atoms): 10 s on 4 vCPUs (AMD EPYC).", "r²SCAN single point, 3 runs (12 atoms): from 9 s (36 k-points) to 23 s (48 k-points, spin-polarised) on 4 vCPUs (Intel Xeon), summing to 51 s.", "r²SCAN relaxation (12 atoms, 48 k-points, 6 steps): 28 s on 4 vCPUs (Intel Xeon).", "r²SCAN single point with band energies (12 atoms, 48 k-points, bands at 125 k-points): 11 s on 16 vCPUs (Intel Xeon).", "r²SCAN single point with band energies, 2 runs (12 atoms, 48 k-points): 15 s (bands at 38 k-points) and 22 s (bands at 73 k-points) on 4 vCPUs (Intel Xeon).", "r²SCAN+SOC single point with band energies, 2 runs (12 atoms, 36 k-points): 5 s (bands at 16 k-points) and 14 s (with a search for the band edges over many further k-points) on 16 vCPUs.", "Together these used 16 vCPU-minutes."]}}